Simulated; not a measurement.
{"formula": "Mn6Fe6GeSi3", "space_group": "R-3m", "property": "altermagnetism and spin splitting", "method": {"name": "r²SCAN", "program": "dft", "known_error": "Its classing of a given order agreed with a second analysis for all 137 antiferromagnets in our tests, so it is as sure as the calculated order and structure."}, "notes": ["The remaining notes are on the crystal's structure and ground state.", "r²SCAN puts the magnetic metals Cr, Fe and Co too low in energy beside many of their compounds, so one that has been made can seem unstable, most of all where that element is among its competing phases.", "r²SCAN can give a metal moments that are too large, or that the real one lacks, and can choose the wrong order."], "values": {"is_altermagnet": false, "largest_spin_moment_within_a_sphere_μB": 2.94}, "structure": {"cell": {"a": 3.998, "c": 39.276}, "sites": [["Mn", "6c", 0, 0, 0.0638], ["Mn", "6c", 0, 0, 0.1257], ["Mn", "6c", 0, 0, 0.3738], ["Fe", "6c", 0, 0, 0.1865], ["Fe", "6c", 0, 0, 0.3106], ["Fe", "6c", 0, 0, 0.437], ["Ge", "3a", 0, 0, 0], ["Si", "3b", 0, 0, 0.5], ["Si", "6c", 0, 0, 0.2466]], "relaxed_in": "r²SCAN", "starting_structure": "a calculated one, made by putting other elements into a structure from the Materials Project or the Crystallography Open Database and relaxing it with the learned potential PET-OMat"}, "ground_state": {"method": "r²SCAN", "program": "dft", "energy_above_hull_meV_per_atom": 87, "magnetic_order": "antiferromagnetic"}, "notes_on_the_results": {"notes": ["In the calculated order, spins are opposed in all of the Fe1–Mn2 pairs at 2.39 Å and in none of the Fe2–Mn3 pairs at 2.41 Å. An element's sites are numbered as they come in the structure. The real crystal's pattern can be another.", "It isn't an altermagnet, since a translation takes one spin's atoms to the other's, which makes the two spins' bands the same at every k-point. None of the orders that were searched is one."]}}